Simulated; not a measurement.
{"molecule": "Pd(O2CH)", "what": "How (formato)palladium ionises, takes up an electron and breaks into ions, in the gas", "formula": "CHO2Pd", "ligands": {"O2CH": "formato"}, "about": "Each species is calculated as one molecule in vacuum, in its lowest form found. Molecules are chosen to fill series, and some have never been made.", "series": ["The ions of M(O2CH), in the gas", "The ions of PdX, in the gas", "Ions by the loss of O2CH from M(O2CH), in the gas", "Ions by the loss of X from PdX, in the gas"], "method": {"program": "PySCF 2.15.1, with density fitting. Our own code converges most of its orbitals, by direct minimisation, moves the atoms, and does some of its sums in a faster order.", "structures": "Relaxed in ωB97X-D3(BJ) and def2-TZVP (def2-SVP on C and H past 12 atoms), with core potentials beyond Kr, and with diffuse s and p functions for an anion. Differences of its forces gave the harmonic vibrations. Hirshfeld's charges and spins rest on spherical, spin-restricted Hartree–Fock atoms in their ground configurations, with fractional fillings.", "search": "A neutral's shapes, conformers and spins were searched with the learned potential OrbMol-v2, and then with DFT. Each ion was relaxed in its likely spins, first in def2-SVP, from the neutral's structure, from forms that the potential proposed and, with up to 8 atoms, from stretched and bent ones. It's the lowest form that any start reached, even if its bonds changed. Other isomers weren't searched for, and may lie lower.", "energies": "Differences of single points on those structures, with all electrons and scalar relativity (X2C), in x2c-TZVPPall with diffuse s, p and d functions (on H, x2c-TZVPall with a diffuse s). Each electronic state is the lowest found in ωB97X-D3(BJ), and the other methods start from it. Open shells are unrestricted, and so is a singlet where that was found to lower it. The main method is ωB97M-V, whose VV10 term is added after convergence, and B2GP-PLYP is a double hybrid. Each species has the spin that is lowest in ωB97M-V, unless all three other functionals put another lower. PBE0, and r²SCAN more so, tend to spread a hole or an extra electron too widely, which makes such ions too stable. An anion counts only if it holds its electron, in ωB97M-V and at its own structure, since the energy of one that doesn't depends on the basis.", "CCSD(T)": "On BHandHLYP's determinant of the same state, in x2c-QZVPPall with diffuse s to f functions (on H, x2c-TZVPPall with diffuse s and p). The empty orbitals are cut to the natural ones with fillings over about 10⁻⁴, and MP2 adds the rest. The valence is correlated, with the outer core of groups 1 to 12 and the filled d shell of groups 13 and 14. It isn't extrapolated to a complete basis.", "shared_terms": "Every method's value includes the same spin–orbit shift, from two-component X2C with Boettger's screening, in a split-valence basis, with 30% exact and 70% non-collinear Slater exchange, whose spin part is scaled where a transition metal's spin would otherwise change. In tests that scaling itself lowered a state by up to 0.14 eV (2% of an ionisation energy), and which states had it isn't recorded. The shift can also miss much of a degenerate level's lowering, which matters most in small radicals of heavy metals. Adiabatic values and thresholds are for 0 K, with the same unscaled zero-point energies. Vertical ones have none. An affinity is positive where the anion lies below the neutral.", "neutrals_whose_search_was_refined_in_PBE0-D3(BJ)_in_dft": ["O2CH"]}, "checks_against_measurements": ["On 24 measured vertical ionisation energies of transition metals' compounds (d⁰ and d¹⁰ halides and oxides, metallocenes and two carbonyls), ωB97M-V is off by a mean of 0.22 eV (2.3%), which passes the limit of 5% that was set beforehand, as do its trends. It had no case like this one, so this counts as unchecked.", "On 23 measured adiabatic ionisation energies of transition metals' compounds (small oxides, carbonyls, Cp compounds and three monofluorides), ωB97M-V is off by a mean of 0.22 eV (2.9%), which passes the limit of 5% that was set beforehand, as do its trends. It had no case like this one, so this counts as unchecked.", "On 36 measured adiabatic electron affinities of transition metals' compounds (mostly oxides and carbonyls, with only two halides), ωB97M-V is off by a mean of 0.20 eV (9.8%), which passes the limit of 12% that was set beforehand, as do its trends. It had no case like this one, so this counts as unchecked.", "On 14 measured vertical detachment energies (two thirds of them of metal halides' closed-shell anions), ωB97M-V is off by a mean of 0.13 eV (2.7%), but that is too few to judge. It gave no value for 1 more. Its mean signed error is -2.0%, and its largest is 0.22 eV. Its differences between related molecules are 17% off, and 5 of the 5 that are clearly not zero have the right sign. The other methods' mean errors are PBE0-D3(BJ) 11.1% on 14, r²SCAN-D4 15.0% on 14, B2GP-PLYP-D3(BJ) 5.4% on 14, CCSD(T) 1.2% on 14.", "On 16 measured thresholds of dissociative ionisation (of halomethanes, three hydrides and three carbonyls), ωB97M-V is off by a mean of 0.25 eV (2.1%), which passes the limit of 3% that was set beforehand, as do its trends. It had no case like this one, so this counts as unchecked.", "Vertical affinities and the other thresholds have no check of their own."], "check_of_the_search": "120 of these molecules, of up to 25 atoms, were drawn at random and calculated again from other starts, with twice the search. Of 63 main-group ones, 59 kept their ionisation energies and adiabatic affinity within 0.05 eV (about 0.5% of an ionisation energy), and in 1 a value changed by over 0.2 eV or only one search found the ion. Of 57 with a transition metal, 54 kept their ionisation energies and adiabatic affinity within 0.05 eV (about 0.5% of an ionisation energy), and in none a value changed by over 0.2 eV or only one search found the ion.", "check_in_a_second_code": "Psi4 1.11 repeated ωB97M-V's single points for 56 small molecules drawn at random, from its own first guess and with no search for the electronic state. Of 99 adiabatic ionisation energies and affinities, 88 agree within 0.02 eV (about 0.2% of an ionisation energy, or 1% of an affinity), and 9 differ by over 0.1 eV. In 8 of those Psi4's total energies are the higher, as they would be if it stopped in a higher state. The median difference is 0.3 meV. ", "doubts": ["Some of these results are doubtful; see the notes after them."], "ionisation": {"vertical_ionisation_energy": {"eV": {"ωB97M-V": 9.54, "PBE0-D3(BJ)": 9.34, "r²SCAN-D4": 9.13, "B2GP-PLYP-D3(BJ)": 9.54, "CCSD(T)": 9.6}, "agreement": "They agree on its sign, and span 0.47 eV (5% of ωB97M-V's).", "of_which_eV": {"spin–orbit": -0.05}}, "adiabatic_ionisation_energy": {"eV": {"ωB97M-V": 9.14, "PBE0-D3(BJ)": 9.06, "r²SCAN-D4": 8.89, "B2GP-PLYP-D3(BJ)": 9.19, "CCSD(T)": 8.98}, "agreement": "They agree on its sign, and span 0.30 eV (3% of ωB97M-V's).", "of_which_eV": {"zero-point": 0.01, "spin–orbit": -0.02}}, "the_ion's_relaxation_from_the_neutral's_structure_in_ωB97M-V_eV": -0.44, "the_orbital_that_is_emptied_in_ωB97M-V": {"percent_on": {"Pd 4d": 79, "O 2p": 14}, "rms_radius_Å": 1.2, "without_that_electron_it_is_a": "triplet"}}, "attachment": {"vertical_electron_affinity": {"eV": {"ωB97M-V": 0.96, "PBE0-D3(BJ)": 0.89, "r²SCAN-D4": 1.07, "B2GP-PLYP-D3(BJ)": 1.18, "CCSD(T)": 1.07}, "agreement": "They agree on its sign, and span 0.29 eV (30% of ωB97M-V's)."}, "adiabatic_electron_affinity": {"the_ion_is": "rearranged", "eV": {"ωB97M-V": 1.49, "PBE0-D3(BJ)": 1.46, "r²SCAN-D4": 1.44, "B2GP-PLYP-D3(BJ)": 1.69, "CCSD(T)": 1.55}, "agreement": "They agree on its sign, and span 0.25 eV (17% of ωB97M-V's).", "of_which_eV": {"zero-point": 0.03, "spin–orbit": -0.02}}, "anion's_vertical_detachment_energy": {"the_ion_is": "rearranged", "eV": {"ωB97M-V": 1.99, "PBE0-D3(BJ)": 1.95, "r²SCAN-D4": 2.02, "B2GP-PLYP-D3(BJ)": 2.22, "CCSD(T)": 2.16}, "agreement": "They agree on its sign, and span 0.27 eV (14% of ωB97M-V's).", "of_which_eV": {"spin–orbit": -0.04}}, "the_ion's_relaxation_from_the_neutral's_structure_in_ωB97M-V_eV": -0.53, "the_extra_electron's_orbital_in_the_relaxed_anion_in_ωB97M-V": {"percent_on": {"Pd 4d": 74, "O 2p": 11, "Pd 5s": 8, "beyond the free atoms' filled and partly filled shells": 6}, "rms_radius_Å": 1.4, "without_that_electron_it_is_a": "doublet"}, "notes": ["Pd(O2CH)⁻ has 1 stretched or broken Pd–O bond (3.22 Å).", "A spectrum is unlikely to show the adiabatic value, since that form is so unlike the neutral, and a barrier may lie between them.", "In the search's def2-SVP, the lowest form with the neutral's bonds is a singlet 0.1 eV higher, which may not be a minimum."]}, "breaking": {"a_threshold_is": "The least energy that an electron has to bring, for two parts at rest in their lowest forms. An ion can appear later than that, since no barrier or rate of breaking is calculated, and attachment happens only at the molecule's resonances, which aren't calculated either. A negative threshold means that the step gives out energy. To break a bond into neutrals or an ion pair, an electron usually has to excite the molecule first, which can take several eV more than the energy given. Only the breaks that are listed were calculated, and another, such as one within a ligand or the loss of H2 or HX, may need less.", "breaks": [{"parts": [{"species": "Pd", "name": "palladium atom", "spins": {"Pd": "singlet", "Pd⁺": "doublet", "Pd⁻": "doublet"}, "in_ωB97M-V_eV": {"adiabatic ionisation energy": 8.28, "adiabatic electron affinity": 0.2}}, {"species": "O2CH", "name": "the neutral radical of the formato ligand", "spins": {"O2CH": "doublet", "O2CH⁺": "singlet", "O2CH⁻": "singlet"}, "in_ωB97M-V_eV": {"adiabatic ionisation energy, to O2CH⁺ (rearranged)": 7.45, "adiabatic electron affinity": 3.5}, "notes": ["O2CH⁺ has 1 stretched or broken C–H bond (1.91 Å) and 1 new O–H contact at a bonding distance (0.99 Å).", "In the search's def2-SVP, the lowest form with the neutral's bonds is a triplet 4.2 eV higher, which may not be a minimum."]}], "thresholds": [{"bond dissociation energy at 0 K": "Pd(O2CH) → Pd + O2CH", "eV": {"ωB97M-V": 2.89, "PBE0-D3(BJ)": 2.91, "r²SCAN-D4": 3.13, "B2GP-PLYP-D3(BJ)": 3.03, "CCSD(T)": 3.17}, "agreement": "They agree on its sign, and span 0.28 eV (10% of ωB97M-V's).", "of_which_eV": {"zero-point": -0.14, "spin–orbit": 0.04}}, {"dissociative ionisation": "e⁻ + Pd(O2CH) → Pd⁺ + O2CH + 2 e⁻", "eV": {"ωB97M-V": 11.17, "PBE0-D3(BJ)": 11.19, "r²SCAN-D4": 11.46, "B2GP-PLYP-D3(BJ)": 11.35, "CCSD(T)": 11.4}, "agreement": "They agree on its sign, and span 0.29 eV (3% of ωB97M-V's).", "of_which_eV": {"zero-point": -0.14, "spin–orbit": -0.12}, "dissociation_energy_of_Pd(O2CH)⁺_into_these_in_ωB97M-V_eV": 2.04}, {"dissociative ionisation": "e⁻ + Pd(O2CH) → Pd + O2CH⁺ (rearranged) + 2 e⁻", "eV": {"ωB97M-V": 10.33, "PBE0-D3(BJ)": 10.56, "r²SCAN-D4": 10.94, "B2GP-PLYP-D3(BJ)": 10.39, "CCSD(T)": 10.59}, "agreement": "They agree on its sign, and span 0.61 eV (6% of ωB97M-V's).", "of_which_eV": {"zero-point": -0.04, "spin–orbit": 0.04}, "dissociation_energy_of_Pd(O2CH)⁺_into_these_in_ωB97M-V_eV": 1.2}, {"dissociative attachment": "e⁻ + Pd(O2CH) → Pd⁻ + O2CH", "eV": {"ωB97M-V": 2.69, "PBE0-D3(BJ)": 2.33, "r²SCAN-D4": 2.35, "B2GP-PLYP-D3(BJ)": 2.58, "CCSD(T)": 2.62}, "agreement": "They agree on its sign, and span 0.36 eV (13% of ωB97M-V's).", "of_which_eV": {"zero-point": -0.14, "spin–orbit": 0.03}, "dissociation_energy_of_Pd(O2CH)⁻_into_these_in_ωB97M-V_eV": 4.18}, {"dissociative attachment": "e⁻ + Pd(O2CH) → Pd + O2CH⁻", "eV": {"ωB97M-V": -0.61, "PBE0-D3(BJ)": -0.43, "r²SCAN-D4": -0.07, "B2GP-PLYP-D3(BJ)": -0.58, "CCSD(T)": -0.4}, "agreement": "They agree on its sign, and span 0.54 eV (89% of ωB97M-V's).", "of_which_eV": {"zero-point": -0.07, "spin–orbit": 0.04}, "dissociation_energy_of_Pd(O2CH)⁻_into_these_in_ωB97M-V_eV": 0.89}, {"ion pair": "e⁻ + Pd(O2CH) → Pd⁺ + O2CH⁻ + e⁻", "eV": {"ωB97M-V": 7.68, "PBE0-D3(BJ)": 7.86, "r²SCAN-D4": 8.25, "B2GP-PLYP-D3(BJ)": 7.74, "CCSD(T)": 7.82}, "agreement": "They agree on its sign, and span 0.57 eV (7% of ωB97M-V's).", "of_which_eV": {"zero-point": -0.07, "spin–orbit": -0.12}}]}], "notes": ["In ωB97M-V the lowest dissociative ionisation here is e⁻ + Pd(O2CH) → Pd + O2CH⁺ (rearranged) + 2 e⁻, at 10.33 eV. It's the lowest in the other methods too.", "Of the thresholds given, the lowest whose ion keeps its own bonds is e⁻ + Pd(O2CH) → Pd⁺ + O2CH + 2 e⁻, at 11.17 eV.", "In ωB97M-V the lowest dissociative attachment here is e⁻ + Pd(O2CH) → Pd + O2CH⁻, at -0.61 eV. It's the lowest in the other methods too."]}, "structures": [{"species": "Pd(O2CH)", "spin": "doublet", "⟨S²⟩_in_ωB97M-V": 0.75, "spins_relaxed": ["doublet", "quartet"], "starts_relaxed": {"by the learned potential": 30, "by DFT": 10}, "in_ωB97X-D3(BJ)": {"parts": [{"part": "Pd", "count": 1, "Hirshfeld_charge_e": 0.51, "Hirshfeld_spin": 0.82}, {"part": "O2CH", "count": 1, "distances_Å": {"Pd–O": [2.18, 2.181]}, "Hirshfeld_charge_e": -0.51, "Hirshfeld_spin": 0.18}], "angles_degrees": {"O–Pd–O": [61]}, "zero_point_energy_eV": 0.627, "harmonic_wavenumbers_cm⁻¹": "180 296 343 812 1078 1336 1415 1587 3062", "atoms_Å": "Pd 0.000 0.000 0.000; O 0.009 1.943 -0.988; C -0.474 1.388 -2.012; O -0.726 0.154 -2.051; H -0.681 2.002 -2.901"}}, {"species": "Pd(O2CH)⁺", "spin": "singlet", "⟨S²⟩_in_ωB97M-V": 0.11, "spins_relaxed": ["singlet", "triplet"], "electronic_energies_of_other_low_spins_over_this_one_eV": {"triplet": {"ωB97M-V": 0.33, "PBE0-D3(BJ)": 0.23, "r²SCAN-D4": 0.22, "B2GP-PLYP-D3(BJ)": 0.28}}, "starts_relaxed": {"by the learned potential": 32, "by DFT": 6}, "in_ωB97X-D3(BJ)": {"parts": [{"part": "Pd", "count": 1, "Hirshfeld_charge_e": 0.95, "Hirshfeld_spin": 0.0}, {"part": "O2CH", "count": 1, "distances_Å": {"Pd–O": [1.98, 1.98]}, "Hirshfeld_charge_e": 0.05, "Hirshfeld_spin": 0.0}], "angles_degrees": {"O–Pd–O": [65]}, "zero_point_energy_eV": 0.636, "harmonic_wavenumbers_cm⁻¹": "320 327 414 828 1072 1235 1422 1452 3181", "atoms_Å": "Pd 0.000 0.000 0.000; O 0.008 1.797 -0.830; C -0.478 1.318 -1.906; O -0.683 0.061 -1.858; H -0.699 1.926 -2.786"}}, {"species": "Pd(O2CH)⁻", "spin": "singlet", "spins_relaxed": ["singlet", "triplet"], "electronic_energies_of_other_low_spins_over_this_one_eV": {"triplet": {"ωB97M-V": 0.63, "PBE0-D3(BJ)": 0.43, "r²SCAN-D4": 0.42, "B2GP-PLYP-D3(BJ)": 0.67}}, "starts_relaxed": {"by the learned potential": 28, "by DFT": 8}, "in_ωB97X-D3(BJ)": {"parts": [{"part": "Pd", "count": 1, "Hirshfeld_charge_e": -0.15}, {"part": "O2CH", "count": 1, "distances_Å": {"Pd–O": [2.159, 3.224]}, "Hirshfeld_charge_e": -0.85}], "angles_degrees": {"O–Pd–O": [45]}, "zero_point_energy_eV": 0.597, "harmonic_wavenumbers_cm⁻¹": "86 178 320 763 1053 1368 1390 1688 2787", "atoms_Å": "Pd 0.000 0.000 0.000; O 2.102 2.205 -1.054; C 1.016 2.696 -0.733; O -0.029 2.140 -0.283; H 0.901 3.807 -0.844"}}], "notes_on_the_results": {"doubts": ["In the reference determinant of CCSD(T), Pd(O2CH)⁺ is a mixture of spins (⟨S²⟩ is 0.40, against 0.00 for a pure singlet), which makes CCSD(T) and B2GP-PLYP-D3(BJ) less sure.", "The run of Pd(O2CH)⁻ at the neutral's structure with spin–orbit coupling didn't converge in its own spin, so its values lack that shift."]}, "run_times": ["search over shapes, conformers and spins, with the learned potential OrbMol-v2 (5 atoms): 25 s on 4 vCPUs (AMD EPYC).", "ωB97X-D3(BJ) relaxations of a neutral species, with its vibrations, and its single points in four functionals and with spin–orbit coupling, and its ions at that structure, its Hartree–Fock orbitals and its dipole in small fields, in PySCF, 3 runs (1 to 5 atoms): 61 to 824 s each on 4 vCPUs (AMD EPYC).", "CCSD(T) in a quadruple-zeta basis, in PySCF, 6 runs (5 atoms): 125 to 564 s each on 16 vCPUs (AMD EPYC).", "search over the ions' shapes, conformers and spins, with the learned potential OrbMol-v2, 2 runs (4 to 5 atoms): 28 to 30 s each on 4 vCPUs (AMD EPYC).", "ωB97X-D3(BJ) relaxations of a cation, with its vibrations, and its single points in four functionals and with spin–orbit coupling, in PySCF, 3 runs (1 to 5 atoms): 54 to 682 s each on 4 vCPUs (AMD EPYC).", "ωB97X-D3(BJ) relaxations of an anion, with its vibrations, and its single points in four functionals and with spin–orbit coupling, in PySCF, 3 runs (1 to 5 atoms): 40 to 787 s each on 4 vCPUs (AMD EPYC).", "CCSD(T) in a quadruple-zeta basis, in PySCF, 6 runs (1 to 4 atoms): 13 to 82 s each on 4 vCPUs (AMD EPYC)."]}